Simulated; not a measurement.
{"formula": "ZrAg2Zn", "space_group": "P4mm", "property": "relaxed structure and formation energy", "method": {"name": "r²SCAN", "program": "dft", "known_error": "On alloys and other crystals with few anions or none in our tests, it missed measured formation enthalpies by 0.05 eV per atom and volumes by 1.5% on average. Its competing phases and elements may have used any of our builds. Put on one zero, their energies agreed within 0.13 meV per atom in nine of ten, but about one magnetic run in fifty ended in another state."}, "notes": ["A learned potential took the relaxation's first steps, and DFT finished it. No distortion of lower symmetry was looked for, except any that an order of spins or orbitals brings, so the crystal may be unstable against one.", "The hull is built from a list of measured and predicted phases of these elements, in the same method. Most of those were relaxed by a learned potential and then loosely by DFT, which in a few left the potential's cell as it was.", "In our tests the cohesive energies of 22 transition metals missed by 0.4 eV per atom on average, and a compound carries its elements' errors in proportion.", "The states at the Fermi level are averaged over about 0.1 eV.", "A label such as Ag1 counts that element's sites, in the structure's order.", "The formation energy is relative to ω-Zr (lower in r²SCAN than its usual form), fcc Ag and hcp Zn."], "caution": "Some of these results are doubtful; see the notes after them.", "structure": {"cell": {"a": 3.164, "c": 7.103}, "sites": [["Zr", "1a", 0, 0, 0], ["Ag", "1a", 0, 0, 0.4661], ["Ag", "1b", 0.5, 0.5, 0.7171], ["Zn", "1b", 0.5, 0.5, 0.2541]], "relaxed_in": "r²SCAN", "before_relaxation": {"source": "a calculated one from the Alexandria database", "space_group": "P4mm", "cell": {"a": 3.141, "c": 7.415}, "sites": [["Zr", "1a", 0, 0, 0], ["Ag", "1a", 0, 0, 0.4654], ["Ag", "1b", 0.5, 0.5, 0.7209], ["Zn", "1b", 0.5, 0.5, 0.2501]]}}, "values": {"formation_energy_eV_per_atom": -0.082, "energy_above_hull_meV_per_atom": 89, "cohesive_energy_eV_per_atom": 3.31, "band_gap_eV": 0.0, "states_at_fermi_level_per_eV_per_atom": 0.71, "unenhanced_sommerfeld_coefficient_mJ_per_K2_per_mol_of_atoms": 1.68, "density_g_per_cm3": 8.69, "volume_Å3_per_atom": 17.78, "magnetic_order": "none", "dimensions_of_bonding": 3, "is_polar": true, "nearest_neighbours_Å": {"Ag–Zn": 2.7, "Ag–Ag": 2.86, "Zr–Zn": 2.87}, "neighbours": {"Zr": "4 Zn at 2.87 Å, 5 Ag (4 at 3.01 and 1 at 3.31 Å) and 4 Zr at 3.16 Å", "Ag1": "4 Zn at 2.70 Å, 8 Ag (4 at 2.86 and 4 at 3.16 Å) and 1 Zr at 3.31 Å", "Ag2": "8 Ag (4 at 2.86 and 4 at 3.16 Å) and 4 Zr at 3.01 Å", "Zn": "4 Ag at 2.70 Å, 4 Zr at 2.87 Å and 4 Zn at 3.16 Å"}, "lowest_mixture_of_other_formulas": [{"formula": "ZrZn2", "space_group": "Fd-3m", "share_of_atoms": 0.375, "formation_energy_eV_per_atom": -0.374, "structure_is_from": "the Materials Project"}, {"formula": "Ag", "share_of_atoms": 0.375}, {"formula": "ZrAg", "space_group": "P4/nmm", "share_of_atoms": 0.25, "formation_energy_eV_per_atom": -0.123, "structure_is_from": "the Materials Project"}], "energy_above_that_mixture_meV_per_atom": 89}, "notes_on_the_results": {"notes": ["Another structure of this formula, one built by analogy with a form of ZrAu₂Zn, in space group Fm-3m, lies 2 meV per atom above the crystal, which counts as a tie, and has nearly the same volume.", "Weak moments appear on a coarse mesh of k-points, but not on the finest."]}, "run_times": {"relaxation_and_ground_state": ["The learned potential PET-MAD, first guess at the structure, which DFT may not use (4 atoms): 12 s on 4 vCPUs (AMD EPYC).", "r²SCAN single point, 11 runs: from 11 s (4 atoms, 432 k-points, light settings) to 65 s (8 atoms, 216 k-points, spin-polarised, light settings) on 4 vCPUs, summing to 5.0 min.", "r²SCAN relaxation, 2 runs (4 atoms, 576 k-points, spin-polarised, 7 steps): 55 to 74 s each on 4 vCPUs (Intel Xeon).", "r²SCAN relaxation, 3 runs (4 atoms, 2,904 k-points, 6 steps): from 35 s to 84 s (spin-polarised) on 16 vCPUs (Intel Xeon), summing to 3.0 min.", "r²SCAN single point with band energies (4 atoms, 600 k-points, bands at 288 k-points): 38 s on 4 vCPUs (Intel Xeon).", "Together these used 81 vCPU-minutes."]}}